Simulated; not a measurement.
{"subject": "Segregation of B in place of Si to the (112)[1-10] symmetric tilt boundary of MoSi2 (C11b)", "series": ["Guests in place of Si at the (112)[1-10] symmetric tilt boundary of MoSi2 (C11b), in which the guest changes", "B in place of Si at the grain boundaries of MoSi2 (C11b), in which the boundary changes"], "method": "Plane-wave PAW r²SCAN, at a cutoff of 450 eV, with no spin–orbit coupling, zero-point energy or entropy. The periodic cell has 168 sites and one guest for every 0.82 nm² of the boundary, 9.1 Å from its images. Its size is fixed, and its second boundary, whose atoms are held, is 14.1 Å away. The learned potential PET-MAD proposed forms at the boundary from 36 starts. r²SCAN relaxed 6 of those forms, mostly the likeliest to be lowest. The perfect crystal, in a cell of 81 sites, was searched likewise. Throughout, the perfect crystal included, the guest replaces one Si atom. It may prefer another sort of site, which isn't compared here. A guest beside a vacancy wasn't tried, and a large one may lie lower there. Relaxations ran to 0.015 eV/Å, looser than the program's default, on 5 k-points with a Gaussian smearing of 0.25 eV. Each energy is a single point on 24 k-points, at a smearing of 0.15 eV, with a search for lower electronic states, extrapolated to no smearing. In those the program solves a few k-points and interpolates to the rest, which isn't its default, and the search's trials take a coarser mesh. The other cells' meshes are about as dense. The other methods are such single points on r²SCAN's lowest structures, scaled to their own volume of MoSi2: PBEsol (300 eV, lengths × 0.9978) and RPBE (300 eV, lengths × 1.0101). Neighbours are an element's atoms up to 1.25 times as far as its nearest. A segregation energy is a form's energy less that of the guest's lowest form in the perfect crystal, so a negative one means that the boundary binds it. Whether the guest would dissolve or precipitate isn't tested.", "known_errors": "In our tests on 6 cases in conducting compounds, twice the area moved the lowest segregation energy by 0.03 eV on average (3% of the mean size, and at most 0.05 eV), and the change in the work of separation by 0.02 eV on average (2% of the mean size, and at most 0.03 eV). Harder searches on other potentials found a form over 0.05 eV lower, in the bulk or at the boundary, in 1 of 20 random cases, and on the faces in 1 of 20. The wider cells were of NiAl, RuAl and TiN, the searches were in those, ZrN and TaN, and neither had a silicide or an antisite. In MoSi2 and WSi2 a defect's energy can converge slowly with the cell's size. So a weak binding's sign may differ at a lower coverage. For Si sites at this twin the two cells' errors mostly cancel, so the perfect crystal's usual cell is kept. ", "lab_check": "Too few measurements could be compared to pass or fail our segregation energies in conducting compounds. Against the only one, a loosely measured free energy in NiAl, r²SCAN bound the guest too strongly, by 438% of the measured size.", "clean_boundary": {"method": "r²SCAN", "crystal": "C11b", "disorientation_deg": 60.05, "energy_J_m2": 1.623, "excess_volume_A": 0.39, "work_of_separation_J_m2": 3.45, "roomiest_hole_radius_A": 2.3, "roomiest_hole_radius_in_the_bulk_A": 1.73, "repeat_in_coincidence_cells": 1, "found_by": "A search of 1,605 trials on interatomic potentials, ranked by the learned PET-MAD, varied the grains' slide, the boundary's number of atoms and its repeat, at the crystal's composition. r²SCAN relaxed the lowest candidates, and this is the lowest of those that ended soundly, or the simplest that ties with it."}, "in_the_perfect_crystal": [{"form": "in place of Si", "r²SCAN": {"site_without_the_guest": {"neighbours": "9 Si at a mean 2.88 Å and 5 Mo at a mean 2.60 Å", "Voronoi_volume_A3": 13.4}, "guest_to_neighbours_A": {"Si": [2.38, 2.61, 2.61, 2.61, 2.62], "Mo": [2.51, 2.51, 2.51, 2.51, 2.77]}, "guest_Voronoi_volume_A3": 12.7, "largest_move_of_the_host_A": 0.09, "guest_Bader_charge_e": -0.56}}], "at_the_boundary": [{"form": "off its site, on the plane, with one Si site left empty 1.8 Å away", "such_places_per_nm2": 9.78, "r²SCAN": {"site_without_the_guest": {"neighbours": "4 Si at a mean 2.48 Å and 4 Mo at a mean 2.62 Å", "Voronoi_volume_A3": 13.9}, "guest_off_that_site_A": 1.78, "guest_to_neighbours_A": {"Si": [2.08], "Mo": [2.24, 2.24, 2.28, 2.28]}, "guest_Voronoi_volume_A3": 13.1, "largest_move_of_the_host_A": 1.33, "guest_Bader_charge_e": -0.97, "segregation_energy_eV": -1.34}}, {"form": "in place of Si, 3.6 Å from the plane (the tightest site)", "such_places_per_nm2": 9.78, "r²SCAN": {"site_without_the_guest": {"neighbours": "5 Si at a mean 2.57 Å and 5 Mo at a mean 2.60 Å", "Voronoi_volume_A3": 13.0}, "guest_to_neighbours_A": {"Si": [2.28, 2.31, 2.61, 2.7, 2.71], "Mo": [2.44, 2.48, 2.48, 2.49, 2.86]}, "guest_Voronoi_volume_A3": 12.1, "largest_move_of_the_host_A": 0.21, "guest_Bader_charge_e": -0.6, "segregation_energy_eV": -0.34}}, {"form": "in place of Si, 2.8 Å from the plane", "such_places_per_nm2": 9.78, "r²SCAN": {"site_without_the_guest": {"neighbours": "9 Si at a mean 2.86 Å and 5 Mo at a mean 2.64 Å", "Voronoi_volume_A3": 13.7}, "guest_to_neighbours_A": {"Mo": [2.35, 2.55, 2.55, 2.65], "Si": [2.37, 2.51, 2.59, 2.59]}, "guest_Voronoi_volume_A3": 13.0, "largest_move_of_the_host_A": 0.09, "guest_Bader_charge_e": -0.53, "segregation_energy_eV": 0.16}}], "lowest_form": {"segregation_energy_eV": {"r²SCAN": -1.34, "PBEsol": -1.31, "RPBE": -1.26}, "agreement": "The methods agree on the sign. In r²SCAN, PBEsol and RPBE the boundary binds the guest. They span 0.08 eV, or 6% of the largest."}, "cohesion": {"method": "The cell is parted at the weakest cut that was found for the clean boundary (others may be as weak) by 13 Å of vacuum, with a dipole correction, and relaxed. The change in the work of separation is the guest's energy on the faces less that in its lowest form at the boundary (Rice and Wang's measure), so a positive one strengthens it and a negative one embrittles it. This is ideal brittle parting, with no plasticity, and it matters only as far as the guest gathers there. r²SCAN relaxed 4 of the potential's forms on the faces.", "lab_check": "Too few measurements could be compared to pass or fail our changes to cohesion in conducting compounds. r²SCAN had the right sign for 0 of 2 guests that mechanical tests find to strengthen NiAl's boundaries, or for 2 of 2 with the guest left where the cut finds it. No other compound was checked.", "with_the_guest_in_its_lowest_form_on_or_just_under_either_face": {"form": "0.7 Å beneath the outermost plane of a face that ends in Si, though open to the vacuum, with one Si site left empty 3.3 Å away", "r²SCAN": {"site_without_the_guest": {"neighbours": "1 Si at a mean 2.34 Å and 3 Mo at a mean 2.57 Å"}, "guest_off_that_site_A": 3.28, "guest_to_neighbours_A": {"Si": [1.97, 1.98, 2.0], "Mo": [2.39, 2.45, 2.53]}, "largest_move_of_the_host_A": 0.27, "guest_Bader_charge_e": -1.94, "change_in_work_function_eV": -0.34, "segregation_energy_eV": -1.12}, "change_in_work_of_separation_eV_per_guest": {"r²SCAN": 0.22, "PBEsol": 0.32, "RPBE": 0.28}, "at_this_coverage": {"r²SCAN": {"J_m2": 0.04, "percent_of_the_clean_work": 1.2}}, "agreement": "The methods agree on the sign. In r²SCAN, PBEsol and RPBE it raises the work of separation of the boundary. They span 0.10 eV, or 31% of the largest."}, "with_the_guest_left_where_that_cut_finds_it": {"form": "0.7 Å beneath the outermost plane of a face that ends in Si, though open to the vacuum, with one Si site left empty on the other face", "r²SCAN": {"site_without_the_guest": {"neighbours": "1 Si at a mean 2.34 Å and 3 Mo at a mean 2.57 Å"}, "guest_to_neighbours_A": {"Si": [1.97, 1.97, 1.98], "Mo": [2.35, 2.52, 2.55]}, "largest_move_of_the_host_A": 0.27, "guest_Bader_charge_e": -1.96, "change_in_work_function_eV": -0.07, "segregation_energy_eV": -0.6}, "change_in_work_of_separation_eV_per_guest": {"r²SCAN": 0.74, "PBEsol": 0.71, "RPBE": 0.71}, "at_this_coverage": {"r²SCAN": {"J_m2": 0.14, "percent_of_the_clean_work": 4.2}}, "agreement": "The methods agree on the sign. In r²SCAN, PBEsol and RPBE it raises the work of this parting, which isn't the easiest. They span 0.03 eV, or 4% of the largest."}}, "structure": {"about": "The lowest form at the boundary, relaxed in r²SCAN, in Å, from the guest outwards. The boundary is normal to z.", "cell": [[9.056, 0.0, 0.0], [4.528, 9.035, 0.0], [0.0, 0.0, 28.2]], "atoms": "B 0.00 0.00 0.00; Si 0.00 2.08 0.00; Mo 2.22 0.30 0.00; Mo -2.22 0.30 0.00; Mo 0.00 -0.85 2.12; Mo 0.00 -0.85 -2.12; Si -2.28 -1.89 1.34; Si -2.28 -1.89 -1.34; Si 2.28 -1.89 -1.34; Si 2.28 -1.89 1.34; Si 0.00 -3.15 1.13; Si 0.00 -3.15 -1.13; Si -2.23 0.33 2.69; Si -2.23 0.33 -2.69; Si 2.24 0.33 -2.69; Si 2.24 0.33 2.69; Si 0.00 1.45 3.38; Si 0.00 1.45 -3.38; Si -2.24 2.62 1.35; Si -2.24 2.62 -1.35; Si 2.24 2.62 1.35; Si 2.24 2.62 -1.35; Mo 0.00 3.71 2.12; Mo 0.00 3.71 -2.12; Si 0.00 -3.05 -3.52; Si 0.00 -3.05 3.52; Mo 2.28 -4.17 0.00; Mo -2.28 -4.17 0.00; Si 0.00 -0.81 -4.72; Si 0.00 -0.81 4.72; Si 4.53 1.38 1.13; Si 4.53 1.38 -1.13; Mo -2.26 -1.94 4.07; Mo -2.26 -1.94 -4.07; Mo 2.26 -1.94 4.07; Mo 2.26 -1.94 -4.07; Mo -4.53 -0.82 2.19; Mo -4.53 -0.82 -2.19; Mo -2.26 2.57 4.06; Mo -2.26 2.57 -4.06; Mo 2.26 2.57 4.06; Mo 2.26 2.57 -4.06; Si -2.26 -4.21 -2.72; Si -2.26 -4.21 2.72; Si 2.26 -4.21 -2.72; Si 2.26 -4.21 2.72; Si -4.53 -3.12 1.12; Si -4.53 -3.12 -1.12; Si -2.26 0.33 5.37; Si -2.26 0.33 -5.37; Si 2.26 0.33 5.37; Si 2.26 0.33 -5.37; Si 4.53 1.43 -3.54; Si 4.53 1.43 3.54; Si 0.00 3.67 4.69; Si 0.00 3.67 -4.69; Mo 0.00 1.44 6.03; Mo 0.00 1.44 -6.03; Mo 4.53 3.69 2.19; Mo 4.53 3.69 -2.19; Si -4.53 -3.09 3.54; Si -4.53 -3.09 -3.54; Si -4.53 -0.83 4.72; Si -4.53 -0.83 -4.72; Mo 0.00 -3.08 -6.07; Mo 0.00 -3.08 6.07; Si -2.26 -4.19 5.38; Si -2.26 -4.19 -5.38; Si 2.27 -4.19 5.38; Si 2.27 -4.19 -5.38; Si -2.26 -1.95 6.68; Si -2.26 -1.95 -6.68; Si 2.26 -1.95 6.68; Si 2.26 -1.95 -6.68; Si 0.00 -0.80 7.37; Si 0.00 -0.80 -7.37; Si -2.26 2.56 6.68; Si -2.26 2.56 -6.68; Si 2.26 2.56 6.68; Si 2.26 2.56 -6.68; Si 4.53 3.70 4.71; Si 4.53 3.70 -4.72; Mo 4.53 1.44 6.07; Mo 4.53 1.44 -6.07; Mo -4.53 -3.08 6.06; Mo -4.53 -3.08 -6.06; Si 0.00 3.71 7.37; Si 0.00 3.71 -7.37; Mo -2.26 0.31 7.99; Mo -2.26 0.31 -7.99; Mo 2.26 0.31 7.99; Mo 2.26 0.31 -7.99; Si -4.53 -0.81 7.38; Si -4.53 -0.81 -7.38; Si 0.00 1.43 8.66; Si 0.00 1.43 -8.66; Si 0.00 -3.09 8.67; Si 0.00 -3.09 -8.67; Mo -2.26 -4.21 7.99; Mo -2.26 -4.21 -7.99; Mo 2.27 -4.21 7.99; Mo 2.27 -4.21 -7.99; Si 4.53 3.71 7.38; Si 4.53 3.71 -7.38; Si -2.26 -1.94 9.34; Si -2.26 -1.94 -9.34; Si 2.26 -1.94 9.34; Si 2.26 -1.94 -9.34; Si 4.53 1.43 8.67; Si 4.53 1.43 -8.67; Si -2.26 2.58 9.34; Si -2.26 2.58 -9.34; Si 2.26 2.58 9.34; Si 2.26 2.58 -9.34; Mo 0.00 -0.82 9.99; Mo 0.00 -0.82 -9.99; Si -4.53 -3.09 8.67; Si -4.53 -3.09 -8.67; Mo 0.00 3.70 9.99; Mo 0.00 3.70 -9.99; Si -2.26 0.32 10.53; Si -2.26 0.32 -10.53; Si 2.26 0.32 10.53; Si 2.26 0.32 -10.53; Mo -4.53 -0.82 -10.00; Mo -4.53 -0.82 10.00; Si 0.00 1.44 11.34; Si 0.00 1.44 -11.34; Si -2.26 -4.20 10.53; Si -2.26 -4.20 -10.53; Si 2.26 -4.20 10.53; Si 2.26 -4.20 -10.53; Mo 4.53 3.70 10.00; Mo 4.53 3.70 -10.00; Si 0.00 -3.08 11.34; Si 0.00 -3.08 -11.34; Mo -2.26 -1.95 11.89; Mo -2.26 -1.95 -11.89; Mo 2.27 -1.95 11.89; Mo 2.27 -1.95 -11.89; Si 4.53 1.44 11.34; Si 4.53 1.44 -11.34; Mo -2.26 2.57 11.89; Mo -2.26 2.57 -11.89; Mo 2.26 2.57 -11.89; Mo 2.26 2.57 11.89; Si -4.53 -3.08 11.34; Si -4.53 -3.08 -11.34; Si 0.00 -0.91 -12.76; Si 0.00 -0.91 12.76; Si -2.26 0.37 -12.97; Si -2.26 0.37 12.97; Si 2.27 0.37 -12.97; Si 2.27 0.37 12.97; Si 0.00 3.61 -12.76; Si 0.00 3.61 12.76; Si -4.53 -0.91 -12.76; Si -4.53 -0.91 12.76; Si -2.26 -4.14 -12.97; Si -2.26 -4.14 12.97; Si 2.27 -4.14 -12.97; Si 2.27 -4.14 12.97; Si 4.53 3.61 -12.76; Si 4.53 3.61 12.76; Mo 0.00 1.39 -14.10; Mo 0.00 -3.12 -14.10; Mo 4.53 1.39 -14.10; Mo -4.53 -3.12 -14.10"}, "run_times": ["relaxations with the learned potential PET-MAD, which propose the guest's sites, 3 runs (81 to 168 atoms): 52 to 253 s each on 16 vCPUs (AMD EPYC, Intel Xeon).", "r²SCAN relaxation, 18 runs (81 to 168 atoms): 65 to 787 s each on 8 vCPUs (AMD EPYC, Intel Xeon).", "r²SCAN single point, with a search for lower electronic states, in the DFT code, 2 runs (81 atoms): 302 to 309 s each on 8 vCPUs (AMD EPYC).", "PBEsol stresses of the perfect crystal, for its lattice, in the DFT code (3 atoms): 20 s on 16 vCPUs (AMD EPYC).", "PBEsol single point, with a search for lower electronic states, in the DFT code, 2 runs (81 atoms): 92 to 132 s each on 8 vCPUs (AMD EPYC).", "RPBE stresses of the perfect crystal, for its lattice, in the DFT code (3 atoms): 19 s on 16 vCPUs (AMD EPYC).", "RPBE single point, with a search for lower electronic states, in the DFT code, 2 runs (81 atoms): 108 to 111 s each on 8 vCPUs (AMD EPYC).", "r²SCAN single point, with a search for lower electronic states, in the DFT code, 5 runs (168 atoms): 39 to 71 s each on one H200.", "PBEsol single point, with a search for lower electronic states, in the DFT code, 4 runs (168 atoms): 24 to 33 s each on one H200.", "RPBE single point, with a search for lower electronic states, in the DFT code, 3 runs (168 atoms): 22 to 29 s each on one H200.", "RPBE single point, with a search for lower electronic states, in the DFT code, 2 runs (168 atoms): 23 to 27 s each on one H100.", "r²SCAN relaxation, 3 runs (168 atoms): 14 to 23 s each on one H100.", "r²SCAN single point, with a search for lower electronic states, in the DFT code, 2 runs (168 atoms): 58 to 76 s each on one H100.", "PBEsol single point, with a search for lower electronic states, in the DFT code (168 atoms): 25 s on one H100."]}